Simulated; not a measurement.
{"formula": "Ba2Si", "space_group": "Pnma", "property": "point defect", "of": {"defect": "B on Si's site"}, "method": {"name": "r²SCAN supercell at one k-point, searched from several starting structures in PBEsol, corrected for its size, and set against HSE06's band edges", "program": "VASP 6.6.1, with our DFT code for the band edges and the permittivity, and pydefect 0.10.1 for the correction", "known_error": "Twenty-four acceptors' levels were 0.26 eV from measured ones on average, and mostly too deep; formation energies were 0.5 eV off for Schottky and Frenkel pairs, nearly all in halides, and a like calculation of neutral oxygen vacancies was 0.8 eV off."}, "notes": ["Charges from +3 to −1 were calculated, in a supercell of 48 atoms whose images lie 13.2 Å apart. There, at one mean-value k-point, away from Γ, VASP relaxed 18 defect structures with PBEsol, and then, with r²SCAN, the best at each charge that the defect held. A relaxation stops, often at its first step in the second functional, once it is predicted to gain under 4 meV more in the first or 8 meV in the second, and that gain is counted. One that runs out of steps may have up to 50 meV left. The size correction (after Kumagai and Oba) uses a static permittivity of 26 to 39 by axis, from our DFT code's perturbation theory with r²SCAN. That functional gives this crystal a direct gap of only 0.16 eV, so the permittivity is a rough one, from a coarse k-mesh that avoids the points of high symmetry."], "caution": "Some of these results are doubtful; see the notes after them.", "values": {"host_band_gap_eV": 0.3, "stable_charges": [2, 1], "further_charges_may_be_stable": true, "transition_levels": [{"charges": "+2/+1", "above_valence_band_eV": null, "below_conduction_band_eV": null}], "formation_energy_with_fermi_level_at_valence_band_top_eV": {"+3": 1.52, "+2": 1.48, "+1": null}, "formation_energy_with_fermi_level_in_mid_gap_eV": 1.78, "growth_for_these_energies": {"favours_the_defect": "most", "chemical_potentials_from_elements_at_0_K_eV": {"B": -0.59, "Si": -1.35}, "in_equilibrium_with": ["elemental Ba", "solid BaB₆ from the Materials Project"]}, "unpaired_electrons": {"+2": 1}}, "structure": {"cell": {"a": 8.465, "b": 5.411, "c": 10.121}, "sites": [["Ba", "4c", 0.0189, 0.25, 0.1715], ["Ba", "4c", 0.1464, 0.25, 0.5835], ["Si", "4c", 0.2492, 0.25, 0.9003]], "relaxed_in": "r²SCAN", "starting_structure": "a calculated one from the Materials Project"}, "ground_state": {"method": "r²SCAN", "program": "our DFT code", "energy_above_hull_meV_per_atom": 0, "magnetic_order": "none"}, "notes_on_the_results": {"notes": ["Aligned by the mean electrostatic potential, HSE06's valence-band top lies 0.18 eV below r²SCAN's, and its conduction-band bottom level with r²SCAN's, whose gap is 0.13 eV with the supercell's settings. Unless it is said below, a deep level stays put while those edges move, so its depth changes by that edge's shift.", "The level (+2/+1) isn't given: a further electron may well be held like the one before it, but this method can't show how deeply. It isn't known whether the defect can turn negative.", "At a charge of +2, with one unpaired electron, it has 1 Si at 1.92 Å and 2 Ba at 3.18 Å, where Si had 7 Ba at 3.32 to 3.60 Å (of which 5 Ba are now 5.66 to 6.11 Å away), and lies 3.8 Å off the site.", "Not every starting structure settled in the search for a distortion that traps an electron at a charge of +3, so a lower state at a charge of +2 may have been missed.", "These further numbers aren't settled. By r²SCAN's own states, at +3, +2, +1, 0 and −1, (+2/+1) lies 0.05 eV inside the conduction band, and (+1/0) lies 0.15 eV inside the conduction band. A carrier in a wide orbital is counted from its band edge there, and moves with it from r²SCAN to HSE06. The energy of so spread an electron depends on the cell. At its one k-point, the perfect crystal's lowest empty level lies 0.36 eV above the conduction-band bottom.", "Whether a charge more negative than +1 is stable isn't known, since that turns on an energy that this method can't give.", "These numbers aren't settled, and are only for information. With the Fermi level at the valence-band top, the formation energy came out at 1.77 eV or less at a charge of +1, 2.07 eV or less at 0 and 2.93 eV at −1. A bound isn't a run's energy, but that of the next charge with a weakly bound carrier added.", "At a charge of +2 it has moved so far that it is really an interstitial beside a vacancy. Only the nearest neighbours are listed, so longer bonds may be left out.", "The remaining notes are on the crystal's structure and ground state.", "In r²SCAN, a gap as narrow as this crystal's is often half the real one, or less."]}, "run_times": {"this_property": ["Our DFT code, r²SCAN single point, 2 runs (12 atoms): 10 s (24 k-points) and 18 s (90 k-points) on 4 vCPUs (Intel Xeon).", "Our DFT code, HSE06 single point with band energies, 2 runs (12 atoms, 32 k-points): 69 s (bands at 2 k-points) and 92 s (bands at 4 k-points) on 32 vCPUs (Intel Xeon).", "Our DFT code, r²SCAN single point with band energies (12 atoms, 54 k-points, bands at 4 k-points): 15 s on 4 vCPUs (Intel Xeon).", "Our DFT code, r²SCAN DFPT permittivity and Born charges with their ground state (12 atoms, 24 k-points): 3.1 min on 16 vCPUs (Intel Xeon).", "Our DFT code, r²SCAN DFPT Γ-point phonons with their ground state (12 atoms, 24 k-points): 5.2 min on 16 vCPUs (Intel Xeon).", "pydefect, finite-size charge corrections, 22 runs: 2 to 3 s each on 4 vCPUs, summing to 45 s.", "Its runs, timed or not, include those on the perfect crystal, and any on an element, but not those behind its hull of competing phases."]}}